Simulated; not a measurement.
{"title": "Diffusion of Bi through θ-TaN, by Ta vacancies", "series": ["Bi in conducting nitrides, on a metal's site", "Guests in θ-TaN, on the Ta site"], "method": "Plane-wave PAW DFT in our DFT code, in a neutral periodic cell of the ideal crystal, of fixed size, at 0 K, with no zero-point energy or spin–orbit coupling. The learned potential PET-OMat-S 1.0 proposed starting structures, and gives none of the values. r²SCAN relaxed them with quicker settings: a 2×2×2 k-mesh, a smearing of 0.2 eV, coarser grids, larger cores for a host's late metals, and plane waves that fade out around 390 eV. r²SCAN's energies are single points at those structures, on a 6×6×6 mesh (interpolated from a coarser one) with that cutoff at 510 eV and a search for lower electronic and magnetic states, and are extrapolated from a smearing of 0.1 eV to none. PBEsol, RPBE and optB86b-vdW gave single points on the coarse mesh, with spin only where r²SCAN has moments and with those structures stretched to each one's own lattice, and take r²SCAN's correction for the mesh. Tantalum has 13 valence electrons.", "search": "The potential found 10 forms and tried 38 paths between them. r²SCAN then made 9 relaxations, screened the saddles that could matter by single points, and made 5 climbing-image elastic bands, from bent starts. No saddle's vibrations were calculated. The search allows one vacancy, within 5.2 Å of the guest, and at most one host atom on a wrong site, so it leaves out clusters of vacancies. This is diffusion through the perfect lattice, while in a real film grain boundaries are often much faster.", "definitions": "The migration barrier is the highest saddle of the lowest path found on which the guest can travel without end, over the defect's lowest form. The pair has to travel as a whole, so the vacancy must also get round the guest, or leave it and come back. A binding energy is positive where the two attract. The activation energies are the highest saddle over the lone guest on its site, with and without the cost of making the vacancy, and hold at low temperature while few guests are paired. But where a vacancy costs less than the binding energy, most guests on these sites are paired in equilibrium, so the one with equilibrium vacancies counts from the pair, and equals the migration barrier. Clusters aren't allowed for. A guest that prefers another sort of site has to pay that difference too. A removed host atom goes to a reservoir at either of two limits. Each is where the host meets that pure element (body-centred cubic Ta; N₂ gas) or, if that comes first, where the other element's vacancies cost nothing. Each method has its own limits, which are named as in r²SCAN. These are outer bounds, which ignore antisites, the host's other compounds and any that the guest would form. A relaxation volume is by how much the defect would swell the crystal at a fixed shape (which the bulk modulus also assumes), and directions are on the conventional cell's three axes.", "known_errors": "Against measurements, the main method's activation energies with equilibrium vacancies, taken at a pure element's chemical potential or midway between the two and not at these records' narrower limits, were 51% off on average (2.25 eV, and at worst 101% too high, for Mo in MoSi₂) for 10 cases in TiC, ZrC, NbC, NiAl, MoSi₂, TiSi₂, CoSi₂ and TiN, and 9 were too high. That misses our mark for the values. The other functionals erred alike. The cell's size and the search's limits explain a part. The rest, which wasn't tested, is probably that real samples are off stoichiometry, and diffuse by clusters of defects or along boundaries. So diffusion in a real film may be many decades faster. The barrier wasn't checked apart from the other terms. In tests, a final mesh 1.6 times as dense moved 9 barriers by 0.01 eV on average (0.4% of their size, and 0.03 eV at most), and 21 vacancies' formation energies by 0.03 eV on average (1.4% of their size, and 0.13 eV at most). Cells of twice the size moved 14 barriers by 0.09 eV on average (3.0% of their size, and 0.39 eV at most), and 12 vacancies' formation energies by 0.07 eV on average (2.3% of their size, and 0.29 eV at most). VASP in our DFT code's place moved 7 barriers by 0.01 eV on average (0.3% of their size, and 0.02 eV at most), and 4 vacancies' formation energies by 0.01 eV on average (0.3% of their size, and 0.02 eV at most). The search can miss a lower path or form. Of 53 routes that a test searched again, twice as hard and with other potentials, 4 ended with a saddle or a resting form over 0.1 eV lower, and 2 with one that much higher, by up to 23% of the barrier. Binding energies are less sure in proportion. The denser mesh moved 7 of them by 0.03 eV on average (9% of their size, and 0.06 eV at most), and the larger cells moved 10 by 0.04 eV (10%, and 0.14 eV at most).", "doubts": ["Some of these results are doubtful; see the notes after them."], "host": {"name": "θ-TaN", "structure": "WC type", "space_group": "P-6m2 (187)", "r²SCAN lattice constants, Å": [2.936, 2.936, 2.885], "r²SCAN bulk modulus, GPa": 357, "supercell": "128 sites, at least 11.54 Å from their images", "formation energy, eV per atom": {"r²SCAN": -1.33, "PBEsol": -1.33, "RPBE": -0.94, "optB86b-vdW": -1.33}, "r²SCAN mean Bader charges, e": {"Ta": 1.66, "N": -1.66}, "r²SCAN chemical potentials, in eV from the pure elements'": {"Ta-rich": {"Ta": 0.0, "N": -2.65}, "N-rich": {"Ta": -2.65, "N": 0.0}}}, "values": {"migration barrier, eV": {"r²SCAN": 3.94, "PBEsol": 3.96, "RPBE": 3.72, "optB86b-vdW": 3.86}, "vacancy's formation energy, eV": {"against pure Ta": {"r²SCAN": 3.66, "PBEsol": 3.68, "RPBE": 3.01, "optB86b-vdW": 3.66}, "Ta-rich": {"r²SCAN": 3.66, "PBEsol": 3.68, "RPBE": 3.01, "optB86b-vdW": 3.66}, "N-rich": {"r²SCAN": 1.0, "PBEsol": 1.01, "RPBE": 1.12, "optB86b-vdW": 0.99}}, "activation energy with equilibrium vacancies, eV": {"Ta-rich": {"r²SCAN": 6.7, "PBEsol": 6.77, "RPBE": 5.86, "optB86b-vdW": 6.66}, "N-rich": {"r²SCAN": 4.04, "PBEsol": 4.11, "RPBE": 3.97, "optB86b-vdW": 4.0}}, "binding energy of the lowest pair, eV": {"r²SCAN": 0.9, "PBEsol": 0.87, "RPBE": 0.87, "optB86b-vdW": 0.85}, "activation energy at a fixed concentration of vacancies, eV": {"r²SCAN": 3.04, "PBEsol": 3.1, "RPBE": 2.85, "optB86b-vdW": 3.0}, "r²SCAN binding energy of a pair 5.09 Å apart, partly with the quicker settings, eV": 0.03, "the path's highest hop that moves the guest": {"in which": "the guest moves 2.55 Å", "its top over the lowest pair, eV": {"r²SCAN": 1.86, "PBEsol": 1.96, "RPBE": 1.82, "optB86b-vdW": 1.87}}, "directions": "That barrier is for travel within the (0 0 1) plane or any equivalent. A vacancy that goes further than 5.2 Å from the guest wasn't tried, and might open more directions at that barrier.", "migration barrier in all three dimensions (an upper bound), eV": {"r²SCAN": 4.31, "PBEsol": 4.27, "RPBE": 4.05, "optB86b-vdW": 4.18}, "agreement": "r²SCAN, PBEsol, RPBE and optB86b-vdW put the migration barrier from 3.72 to 3.96 eV, a spread of 6% of r²SCAN's value."}, "rates": {"about": "Each is log₁₀ of a rate in s⁻¹, as ν exp(−E/kT) with that functional's energy. ν is 3.5 THz, the frequency in a sine-shaped well of the limiting hop's r²SCAN height, length and mass. That leaves out the entropy and the number of equivalent hops, which can add two or more decades, and an error of 0.1 eV is 0.75 decades at 400 °C.", "one pair's passages over the highest saddle": {"100 °C": {"r²SCAN": -40.7, "PBEsol": -41.0, "RPBE": -37.8, "optB86b-vdW": -39.5}, "400 °C": {"r²SCAN": -17.0, "PBEsol": -17.1, "RPBE": -15.3, "optB86b-vdW": -16.3}, "800 °C": {"r²SCAN": -6.0, "PBEsol": -6.1, "RPBE": -4.9, "optB86b-vdW": -5.6}}}, "the lowest form, in r²SCAN": {"form": "The guest is on a site of Ta, 0.26 Å from its centre. Empty site: Ta (2.6 Å from the guest).", "guest's nearest atoms' distances, Å": {"N": [2.34, 2.34, 2.34, 2.55, 2.55, 2.55], "Ta": [2.96, 2.96, 2.96, 2.96, 2.96, 2.96]}, "guest's Bader charge, e": 0.96, "guest's Bader volume, Å³": 16.9, "guest's moment, μB": 0.01, "relaxation volume, Å³": 4.6, "atoms around the guest (x y z from it, Å)": "N 0.00 1.98 -1.26; N 1.71 -0.99 -1.26; N -1.71 -0.99 -1.26; N 0.00 1.80 1.80; N -1.56 -0.90 1.80; N 1.56 -0.90 1.80; Ta -1.46 2.56 0.26; Ta 1.46 2.56 0.26; Ta 2.95 -0.02 0.26; Ta -2.95 -0.02 0.26; Ta 1.49 -2.55 0.26; Ta -1.49 -2.55 0.26; Ta 0.00 0.00 3.16"}, "the highest saddle, in r²SCAN": {"on a hop in which": "an atom of Ta moves 2.84 Å", "that atom's nearest atoms' distances, Å": {"N": [1.98, 1.98, 2.45, 2.45, 2.52, 2.52], "Ta": [2.53]}, "guest's nearest atoms' distances, Å": {"N": [2.3, 2.3, 2.45, 2.45, 2.52, 2.52], "Ta": [2.82, 2.86, 2.94, 2.94]}, "guest's Bader charge, e": 0.99, "guest's Bader volume, Å³": 16.5, "guest's moment, μB": 0.01, "relaxation volume, Å³": 7.6, "atoms around the guest (x y z from it, Å)": "N 1.45 -0.63 -1.66; N 1.45 -0.63 1.66; N -1.74 -0.71 -1.58; N -1.74 -0.71 1.58; N -0.12 1.96 1.57; N -0.12 1.96 -1.57; Ta 2.82 0.17 0.00; Ta -1.65 -2.34 0.00; Ta -0.13 0.20 -2.93; Ta -0.13 0.20 2.93; Ta 1.35 2.71 0.00; Ta -1.55 2.66 0.00; Ta -3.08 0.18 0.00"}, "path": {"about": "Energies here are r²SCAN's with the quicker settings, over form A, which is the lowest with the final ones. These hops can be repeated without end, and each round advances the guest by 2.54 Å along [1 -1 0] on average.", "forms": {"A": {"energy, eV": 0.0, "form": "The guest is on a site of Ta, 0.26 Å from its centre. Empty site: Ta (2.6 Å from the guest)."}, "B": {"energy, eV": 0.2, "form": "The guest is on a site of Ta, 0.2 Å from its centre. Empty site: Ta (2.7 Å from the guest)."}, "C": {"energy, eV": 0.88, "form": "The guest is on a site of Ta, 0.0 Å from its centre. Empty site: Ta (5.1 Å from the guest)."}}, "hops": [{"from": "B", "to": "C", "in which": "an atom of Ta moves 2.84 Å", "top, eV": 3.93}, {"from": "C", "to": "B", "in which": "an atom of Ta moves 2.84 Å", "top, eV": 3.93}, {"from": "B", "to": "B", "in which": "an atom of Ta moves 2.91 Å", "top, eV": 3.58}, {"from": "B", "to": "B", "in which": "the guest moves 2.55 Å", "top, eV": 1.86}]}, "notes_on_the_results": {"doubts": ["The final run for another saddle fell 0.04 eV into another electronic or magnetic state, and the atoms weren't relaxed again."]}, "run_times": ["r²SCAN relaxation of the perfect supercell, in our DFT code (128 atoms): 56 s on 16 vCPUs (AMD EPYC).", "r²SCAN single points at the full cutoff, on the fine mesh with a search for lower electronic states, and on the coarse mesh, in our DFT code, 2 runs (127 to 128 atoms): 532 to 1,585 s each on 16 vCPUs (AMD EPYC).", "single points in PBEsol, RPBE, optB86b-vdW, in our DFT code, 2 runs (127 to 128 atoms): 117 to 940 s each on 8 vCPUs (AMD EPYC).", "relaxations of a reference crystal or molecule in each functional, in our DFT code, 8 runs (1 to 6 atoms): 5 to 62 s each on 8 vCPUs (AMD EPYC).", "a search for forms and paths with the learned potential PET-OMat-S 1.0, which only proposes structures (127 atoms): 583 s on 8 vCPUs (Intel Xeon).", "a stretch of the search for the lowest path, which is many r²SCAN relaxations and elastic bands, in our DFT code (127 atoms): 120 s on one H100.", "r²SCAN single points at the full cutoff, on the fine mesh with a search for lower electronic states, and on the coarse mesh, in our DFT code, 5 runs (127 to 128 atoms): 44 to 95 s each on one H100.", "single points in PBEsol, RPBE, optB86b-vdW, in our DFT code, 2 runs (127 to 128 atoms): 12 to 118 s each on one H100.", "a search for single sites' forms with the learned potential PET-OMat-S 1.0, which only proposes structures, 2 runs (127 to 128 atoms): 52 to 508 s each on 4 vCPUs (AMD EPYC, Intel Xeon).", "r²SCAN relaxations of one site, in our DFT code, 2 runs (127 to 128 atoms): 99 to 101 s each on 8 vCPUs (AMD EPYC, AMD EPYC 9755)."]}